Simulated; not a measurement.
{"formula": "MnV4S8", "space_group": "F-43m", "property": "band gap", "method": {"name": "HSE06, without phonons or spin–orbit coupling", "program": "dft", "known_error": "In our tests on 44 magnetic insulators of 3d metals, HSE06 missed the measured gap, mostly an edge of absorption, by 0.7 eV on average, and was usually too wide."}, "notes": ["The least direct gap is taken within one spin.", "HSE06 can open a false gap in a magnetic chalcogenide, pnictide or intermetallic compound of V, Cr, Fe, Co or Ni that is really a metal, or make a real gap far too wide: in one of our tests three times the measured one.", "The remaining notes are on the crystal's structure and ground state.", "r²SCAN can choose the wrong magnetic order, or give one to a crystal that really has none."], "structure": {"cell": {"a": 9.83}, "sites": [["Mn", "4a", 0, 0, 0], ["V", "16e", 0.3891, 0.3891, 0.3891], ["S", "16e", 0.137, 0.137, 0.137], ["S", "16e", 0.6252, 0.6252, 0.6252]], "relaxed_in": "r²SCAN", "starting_structure": "a calculated one from the Alexandria database"}, "values": {"band_gap_eV": 1.22, "gap_type": "between opposite spins", "valence_top_at": "Γ", "conduction_bottom_at": "Γ", "least_direct_gap_eV": 1.3, "least_direct_gap_at": "Γ"}, "ground_state": {"method": "r²SCAN", "program": "dft", "energy_above_hull_meV_per_atom": 0, "band_gap_eV": 0.37, "magnetic_order": "ferromagnetic"}, "notes_on_the_results": {"notes": ["The valence top is in the majority spin, and the conduction bottom in the other."]}, "run_times": {"this_property": ["HSE06 single point with band energies (13 atoms, 3×3×3 k-mesh, bands at 3 k-points, spin-polarised): 25 s on 16 vCPUs (Intel Xeon)."]}}